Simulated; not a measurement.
{"material": "amorphous SiO₂/largely crystalline HfO₂ with an oxide layer of 50% Ba and 50% Y", "family": "dipole layers between amorphous silica and largely crystalline hafnia", "design": {"dopant": "Y", "codopant": "Ba", "share": 50}, "added_cations_1e14_per_cm2": {"Ba": 3.63, "Y": 3.63}, "method": "Learned potentials made this structure. NEP89 quenched the two films, and PET-MAD relaxed them, and then, with every mass set to 25 u, melted the middle of the stack at 5000 K, held it at 3200 K for 4.5 ps, cooled it to 1400 K in 9 ps and then to 100 K, and relaxed it. r²SCAN at 500 eV (PAW, Γ point, dipole correction) then relaxed it for up to 12 steps, towards 0.12 eV/Å. Atoms tagged 0 stayed where the potentials put them, and those tagged 2 moved as one body. The undoped stacks' and crystalline oxides' values were calculated beforehand in the DFT code, with the same PAW files. A threshold shift is the vacuum step of a blank, which is the same stack with a layer of HfO₂, less this stack's.", "check_against_measurements": "This method missed its check: for six elements, differences between mean shifts were 0.32 V off, where 0.25 was allowed and predicting no change gives 0.44. That supports a large change's direction, and not its size. The other quantities are unchecked. No measured shift was compared for Ba. Measured with Y alone, in other stacks: −0.14 V for 0.1 nm of its oxide, and −0.22 V for 0.7 nm (Zheng et al., IEEE Transactions on Electron Devices, 2022).", "limits": "There is no silicon channel, gate metal or fixed charge, and the layer was put at the interface by hand. The potentials have no explicit long-range electrostatics. PET-MAD's energies favour large dipoles more than r²SCAN's do, so it probably exaggerates differences between layers. The slab's free faces can set its gap. The melt's height is fixed by an assumed volume for each oxide, which the added thickness mostly repeats.", "note": "This is one small glass. Its step scatters from glass to glass by 0.6 to 1.2 V, depending on the layer, so only the mean of many is a prediction. A state's shares are as the DFT code divides it among the atoms, and another division would give other shares.", "zero_of_the_shifts": "The blank only adds HfO₂ to HfO₂, which should shift nothing, yet its vacuum step lies 0.26 ± 0.05 V from that of the stack with no layer, for an unknown cause. So the zero of these shifts is unsure by about that much, and those from the blank were mostly more negative than the measured ones.", "threshold_shift_of_all_cells_V": {"mean": -1.091, "standard_error": 0.063, "cells": 128, "mean_from_the_stack_with_no_layer": -0.827}, "r2SCAN": {"vacuum_step_hafnia_less_silica_eV": 0.0, "slab_gap_eV": 3.969, "highest_filled_state_shares": {"Si": 0.0, "O": 0.96, "Hf": 0.04, "Y": 0.0, "Ba": 0.0}, "lowest_empty_state_shares": {"Si": 0.22, "O": 0.71, "Hf": 0.01, "Y": 0.03, "Ba": 0.03}, "threshold_shift_V": -1.913, "largest_force_left_eV_per_angstrom": 0.27, "dopants": {"Ba": {"effective_coordination_number": 7.07, "oxygen_bond_angstrom": 2.779, "share_of_its_oxygens_on_Si": 0.69, "share_of_its_oxygens_on_Hf": 0.58}, "Y": {"effective_coordination_number": 5.41, "oxygen_bond_angstrom": 2.245, "share_of_its_oxygens_on_Si": 0.6, "share_of_its_oxygens_on_Hf": 0.6}}, "Si_O_Si_bridges": 40, "oxygens_on_one_Si": 17, "O_O_bonds": 0}, "structure_from_the_learned_potentials": {"cell_angstrom": [10.5, 10.5, 30.0], "elements": "Si Si O O O O Si Si O Si Si Si O O Si O O O O O Si Si Si O Si Si O O Si Si O Si O O O O O Si Si O O O O O O O O O O O Si O Si O O O Si O O O Si O O O O O O O O Si Si O O O O O O O O Hf Hf O Hf Hf O O Hf O O Hf Hf O O O Hf O O O O O O O Hf O O Hf Hf Hf Hf O O Hf Hf O O O Hf Hf O O O O O O Hf O O Hf Hf O O O O Hf O O Hf O O O Hf O Hf O O O O Y Y O Ba Ba Y Ba O Y O O Ba O O O", "tags": "010100010111011111010101011000001110111100011011101101011010000110011010122222112222222112211212121211111112222112212221112122121212211111221111111111111111111111", "positions_angstrom": [[0.085, 1.847, 6.545], [1.032, 8.154, 9.64], [5.733, 1.923, 9.208], [1.034, 4.186, 14.292], [9.48, 2.924, 5.914], [9.494, 8.159, 6.485], [8.336, 3.964, 6.541], [1.634, 8.062, 12.69], [6.788, 7.422, 6.255], [3.346, 3.048, 11.723], [6.854, 1.119, 9.997], [4.928, 3.185, 14.285], [6.843, 3.628, 5.966], [5.617, 9.158, 12.149], [6.113, 8.801, 10.659], [1.958, 3.873, 11.891], [7.587, 8.042, 10.921], [0.402, 8.445, 13.6], [8.656, 5.58, 6.436], [5.489, 7.119, 15.914], [0.212, 9.227, 6.836], [9.039, 4.468, 11.37], [4.4, 2.756, 8.812], [0.232, 9.139, 17.892], [8.275, 7.118, 6.917], [8.578, 7.085, 10.029], [1.517, 8.646, 11.12], [4.267, 8.167, 5.474], [3.259, 9.254, 6.224], [3.869, 7.798, 8.592], [1.657, 8.867, 6.113], [5.261, 3.991, 6.227], [7.896, 3.669, 12.187], [8.246, 5.612, 10.569], [3.027, 8.646, 13.311], [4.216, 2.88, 5.602], [2.225, 0.389, 15.872], [7.458, 2.221, 12.768], [7.109, 7.134, 15.655], [3.788, 3.357, 10.181], [1.594, 2.156, 5.996], [10.28, 0.24, 6.349], [2.362, 7.375, 9.02], [4.926, 7.965, 9.869], [3.367, 1.487, 12.026], [8.092, 7.309, 8.537], [8.357, 1.517, 9.558], [6.32, 2.384, 13.933], [6.692, 1.372, 11.606], [3.715, 9.208, 7.794], [8.975, 5.02, 16.725], [3.904, 2.008, 14.755], [5.203, 6.975, 6.153], [7.369, 7.007, 14.098], [8.313, 3.641, 8.121], [4.367, 3.809, 12.851], [3.726, 0.966, 16.092], [0.012, 2.103, 8.146], [10.19, 7.292, 10.053], [4.516, 6.73, 7.592], [3.172, 1.799, 6.273], [5.078, 5.465, 5.527], [3.427, 1.845, 7.884], [10.131, 5.111, 12.342], [9.836, 3.535, 10.308], [3.462, 0.288, 5.716], [4.916, 3.97, 7.839], [6.546, 10.058, 9.744], [5.177, 4.28, 15.419], [9.313, 2.744, 9.015], [1.162, 4.917, 12.849], [0.502, 9.185, 8.454], [9.543, 0.52, 16.187], [4.329, 4.349, 22.714], [1.852, 2.594, 24.471], [4.661, 6.098, 24.525], [9.911, 2.591, 24.526], [1.852, 6.096, 24.472], [0.24, 9.551, 20.828], [1.419, 4.674, 16.335], [3.218, 9.595, 22.998], [7.101, 9.597, 24.47], [5.806, 7.844, 24.1], [0.555, 4.341, 24.101], [4.329, 0.846, 22.714], [1.801, 7.846, 22.513], [0.554, 7.842, 24.1], [1.774, 1.102, 19.513], [7.979, 9.606, 20.95], [0.557, 0.842, 24.101], [8.469, 9.594, 22.998], [0.447, 3.186, 20.298], [4.067, 1.766, 17.437], [9.581, 0.843, 22.713], [5.4, 4.351, 20.456], [7.051, 7.842, 22.513], [7.15, 3.738, 19.865], [1.852, 9.594, 24.471], [2.049, 7.757, 19.187], [7.103, 6.097, 24.473], [8.712, 3.816, 15.666], [3.656, 9.859, 18.172], [9.173, 4.319, 20.15], [3.207, 5.958, 20.871], [5.588, 1.464, 20.0], [3.873, 7.774, 20.011], [1.97, 4.515, 20.1], [3.218, 6.098, 22.999], [5.804, 0.845, 24.101], [4.66, 9.595, 24.525], [7.099, 2.594, 24.47], [3.756, 0.737, 19.587], [0.212, 7.939, 19.713], [9.912, 6.092, 24.523], [1.801, 4.345, 22.515], [4.75, 10.276, 15.546], [8.468, 2.592, 22.999], [8.468, 6.093, 22.998], [4.658, 2.598, 24.526], [5.734, 8.726, 19.582], [3.48, 3.081, 20.668], [2.45, 4.789, 18.076], [9.579, 4.341, 22.714], [8.766, 2.266, 20.952], [3.218, 2.597, 22.998], [7.051, 0.844, 22.514], [9.059, 4.326, 18.172], [5.803, 4.346, 24.102], [8.799, 9.694, 17.604], [7.049, 4.346, 22.515], [5.669, 6.331, 20.488], [1.801, 0.847, 22.514], [9.58, 7.844, 22.711], [7.232, 7.708, 20.41], [0.309, 5.789, 20.038], [9.459, 0.742, 19.047], [7.427, 0.85, 20.207], [4.264, 7.214, 18.059], [4.33, 7.847, 22.712], [9.911, 9.592, 24.525], [0.166, 1.03, 20.712], [8.395, 6.068, 20.919], [4.368, 5.554, 17.047], [3.504, 9.647, 20.871], [1.891, 6.387, 12.709], [8.66, 8.026, 18.934], [0.833, 2.809, 16.595], [10.002, 2.326, 14.928], [0.9, 0.879, 17.563], [7.101, 0.136, 18.195], [2.05, 8.276, 16.366], [8.591, 9.197, 13.52], [4.21, 10.456, 13.26], [4.824, 6.55, 13.349], [10.356, 5.866, 16.475], [5.495, 9.057, 17.411], [5.056, 4.415, 18.489], [2.902, 5.838, 15.657], [6.667, 2.732, 17.408], [7.618, 8.616, 16.222], [7.683, 5.999, 16.668], [8.717, 1.431, 13.345]]}, "structure_after_r2SCAN": {"cell_angstrom": [10.5, 10.5, 30.0], "elements": "Si Si O O O O Si Si O Si Si Si O O Si O O O O O Si Si Si O Si Si O O Si Si O Si O O O O O Si Si O O O O O O O O O O O Si O Si O O O Si O O O Si O O O O O O O O Si Si O O O O O O O O Hf Hf O Hf Hf O O Hf O O Hf Hf O O O Hf O O O O O O O Hf O O Hf Hf Hf Hf O O Hf Hf O O O Hf Hf O O O O O O Hf O O Hf Hf O O O O Hf O O Hf O O O Hf O Hf O O O O Y Y O Ba Ba Y Ba O Y O O Ba O O O", "tags": "010100010111011111010101011000001110111100011011101101011010000110011010122222112222222112211212121211111112222112212221112122121212211111221111111111111111111111", "positions_angstrom": [[0.085, 1.847, 6.545], [1.039, 8.167, 9.638], [5.733, 1.923, 9.208], [1.189, 4.15, 14.099], [9.48, 2.924, 5.914], [9.494, 8.159, 6.485], [8.336, 3.964, 6.541], [1.651, 8.054, 12.618], [6.788, 7.422, 6.255], [3.318, 3.041, 11.678], [6.858, 1.113, 9.977], [4.965, 3.184, 14.21], [6.843, 3.628, 5.966], [5.577, 9.225, 12.114], [6.091, 8.84, 10.651], [1.937, 3.895, 11.694], [7.569, 8.078, 10.9], [0.407, 8.399, 13.525], [8.656, 5.58, 6.436], [5.661, 7.129, 15.72], [0.212, 9.227, 6.836], [9.021, 4.494, 11.332], [4.4, 2.756, 8.812], [0.336, 9.192, 17.613], [8.275, 7.118, 6.917], [8.573, 7.121, 10.034], [1.544, 8.713, 11.079], [4.267, 8.167, 5.474], [3.259, 9.254, 6.224], [3.869, 7.798, 8.592], [1.657, 8.867, 6.113], [5.261, 3.991, 6.227], [7.836, 3.707, 12.076], [8.248, 5.641, 10.527], [3.034, 8.592, 13.284], [4.216, 2.88, 5.602], [2.421, 0.331, 15.538], [7.481, 2.255, 12.696], [7.265, 7.143, 15.384], [3.806, 3.365, 10.156], [1.594, 2.156, 5.996], [10.28, 0.24, 6.349], [2.362, 7.375, 9.02], [4.921, 7.972, 9.86], [3.254, 1.486, 11.985], [8.092, 7.309, 8.537], [8.364, 1.505, 9.534], [6.4, 2.438, 13.888], [6.699, 1.365, 11.575], [3.715, 9.208, 7.794], [9.193, 5.049, 16.384], [4.008, 2.009, 14.726], [5.203, 6.975, 6.153], [7.45, 7.034, 13.819], [8.313, 3.641, 8.121], [4.356, 3.784, 12.776], [3.886, 0.844, 16.166], [0.012, 2.103, 8.146], [10.188, 7.33, 10.069], [4.516, 6.73, 7.592], [3.172, 1.799, 6.273], [5.078, 5.465, 5.527], [3.427, 1.845, 7.884], [10.123, 5.106, 12.31], [9.838, 3.552, 10.288], [3.462, 0.288, 5.716], [4.916, 3.97, 7.839], [6.544, 10.06, 9.689], [5.28, 4.356, 15.257], [9.313, 2.744, 9.015], [1.191, 4.927, 12.687], [0.502, 9.185, 8.454], [9.729, 0.502, 15.849], [4.469, 4.51, 22.359], [1.992, 2.754, 24.117], [4.802, 6.259, 24.171], [10.051, 2.752, 24.171], [1.993, 6.257, 24.117], [0.336, 9.7, 20.538], [1.591, 4.638, 16.105], [3.359, 9.756, 22.644], [7.241, 9.758, 24.115], [5.946, 8.005, 23.745], [0.695, 4.502, 23.746], [4.469, 1.007, 22.36], [1.941, 8.007, 22.158], [0.694, 8.003, 23.745], [1.899, 1.22, 19.193], [8.098, 9.741, 20.603], [0.697, 1.002, 23.746], [8.61, 9.755, 22.644], [0.592, 3.314, 20.038], [4.112, 2.035, 17.287], [9.721, 1.004, 22.359], [5.618, 4.491, 20.178], [7.192, 8.003, 22.158], [7.362, 4.048, 19.482], [1.992, 9.754, 24.117], [2.182, 8.006, 18.963], [7.243, 6.258, 24.118], [8.915, 3.828, 15.355], [3.818, 10.246, 17.594], [9.345, 4.482, 19.82], [3.349, 6.081, 20.544], [5.795, 1.779, 19.677], [3.998, 7.923, 19.759], [2.096, 4.638, 19.834], [3.358, 6.259, 22.644], [5.944, 1.005, 23.746], [4.801, 9.755, 24.17], [7.239, 2.754, 24.116], [3.917, 1.106, 19.286], [0.329, 8.081, 19.448], [10.052, 6.253, 24.168], [1.941, 4.506, 22.161], [5.03, 10.375, 15.377], [8.608, 2.752, 22.645], [8.609, 6.254, 22.643], [4.799, 2.759, 24.172], [5.838, 8.846, 19.245], [3.59, 3.103, 20.355], [2.594, 4.906, 17.832], [9.719, 4.501, 22.36], [8.858, 2.423, 20.585], [3.359, 2.758, 22.644], [7.191, 1.005, 22.159], [9.35, 4.388, 17.84], [5.944, 4.507, 23.747], [8.913, 9.792, 17.296], [7.189, 4.507, 22.161], [5.814, 6.468, 20.216], [1.942, 1.008, 22.159], [9.72, 8.004, 22.356], [7.358, 7.846, 20.075], [0.487, 5.922, 19.713], [9.582, 0.844, 18.715], [7.582, 0.975, 19.85], [4.295, 7.377, 17.778], [4.47, 8.007, 22.357], [10.051, 9.753, 24.17], [0.298, 1.178, 20.376], [8.582, 6.258, 20.576], [4.458, 5.663, 16.833], [3.702, 9.869, 20.458], [1.902, 6.392, 12.52], [8.768, 8.144, 18.611], [0.986, 2.787, 16.363], [10.22, 2.315, 14.648], [1.092, 0.833, 17.25], [7.211, 0.246, 17.862], [2.032, 8.214, 16.037], [8.616, 9.311, 13.355], [4.1, 10.509, 13.31], [4.867, 6.545, 13.191], [10.565, 5.898, 16.108], [5.657, 9.083, 17.095], [5.191, 4.548, 18.247], [3.033, 5.84, 15.379], [6.808, 2.891, 17.091], [7.763, 8.636, 15.934], [7.89, 6.013, 16.364], [8.799, 1.497, 13.164]]}, "run_times": ["melt and quench of 2 cells with the learned potential PET-MAD, 64 runs (162 atoms): 2,029 to 4,530 s each on 4 vCPUs (AMD EPYC, Intel Xeon).", "r²SCAN relaxation, 128 runs (162 atoms): 105 to 1,453 s each on 16 vCPUs (AMD EPYC, Intel Xeon).", "HSE06 single point, 4 runs (162 atoms): 361 to 460 s each on 16 vCPUs (AMD EPYC)."]}